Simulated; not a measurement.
{"formula": "ScHfCo2", "space_group": "P4/mmm", "property": "orbital make-up of the electronic states", "method": {"name": "r²SCAN, with Löwdin's projections of the states", "program": "our DFT code", "known_error": "In our tests on 61 crystals, our DFT code and VASP agreed within 0.05 eV on a centre and 1 point on a share nine times in ten, but another choice of orbitals often changes a share by 10 to 60% of itself, and typically moves a centre by 0.1 eV, or by 0.3 for an early metal's d and 0.7 for a metal's p."}, "notes": ["Our DFT code projects the states on free atoms' orbitals, made orthogonal by Löwdin's method, and our own script averages over energy, so counts and shares are approximate.", "A shell's centre is the mean energy of the middle 80% of its filled states, over all its element's atoms, and its marks are the means around their 10% and 90% points. Its count includes its share of the bonds, so a formally empty shell has one too.", "Energies are from the Fermi level, and states are counted down to −12 eV, or −17 for Sc 3d and Hf 5d. A shell may have gaps between its marks, so its centre is a mean and needn't be a level. Weight in a distant band can pull a mark far out, and the centre too.", "Densities of states are of both spins, and are converged to about 5%, except beside narrow peaks and in dips. Those at the Fermi level are averaged over about 0.1 eV, so beside a steep edge they take in its tail.", "The rest of the states lies in shells that aren't named, such as most elements' outer s, or in no orbital, as between the atoms. Most metals' empty p shells aren't projected on, so their neighbours' counts and shares take in part of that weight.", "The d shell of Sc is wide enough to take in part of the neighbours' states, so its weight in the filled states and at the Fermi level can be too high.", "These states are calculated without spin–orbit coupling, which would split Hf 5d.", "The remaining notes are on the crystal's structure and ground state.", "r²SCAN can give a metal moments that are too large, or that the real one lacks, and can choose the wrong order."], "structure": {"cell": {"a": 4.46, "c": 3.143}, "sites": [["Sc", "1a", 0, 0, 0], ["Hf", "1c", 0.5, 0.5, 0], ["Co", "2e", 0, 0.5, 0.5]], "relaxed_in": "r²SCAN", "starting_structure": "a calculated one from the Open Quantum Materials Database"}, "values": {"filled_shells": {"Sc 3d": {"electrons_per_atom": 2.0, "centre_eV": -2.0, "lower_mark_eV": -3.8, "upper_mark_eV": -0.7}, "Hf 5d": {"electrons_per_atom": 3.2, "centre_eV": -2.35, "lower_mark_eV": -4.0, "upper_mark_eV": -0.7}, "Co 3d": {"electrons_per_atom": 7.8, "centre_eV": -2.04, "lower_mark_eV": -3.3, "upper_mark_eV": -1.0}}, "states_at_the_fermi_level_per_eV_per_atom": 0.37, "mean_states_per_eV_per_atom_in_ranges_from_the_fermi_level": {"−1.5 to 0 eV": 1.09, "−0.3 to 0 eV": 0.38, "0 to 0.3 eV": 0.36, "0 to 1.5 eV": 0.65}, "shares_at_the_fermi_level_percent": {"Hf 5d": 29, "Co 3d": 21, "Sc 3d": 17, "the rest": 32}, "states_at_the_fermi_level_per_eV_per_atom_of_its_element": {"Sc 3d": 0.26, "Hf 5d": 0.43, "Co 3d": 0.16}}, "ground_state": {"method": "r²SCAN", "program": "our DFT code", "energy_above_hull_meV_per_atom": 0, "magnetic_order": "ferromagnetic"}, "notes_on_the_results": {"notes": ["Within 1.5 eV of the Fermi level the density of states, per eV and atom and averaged over about 0.1 eV, is highest (2.18) at −1.10 eV. Within 1.5 eV of the Fermi level it is lowest (0.35) at +0.70 eV."]}, "run_times": {"this_property": ["Our DFT code, r²SCAN single point with density of states (4 atoms, 704 k-points, 4,725-point k-mesh for the density of states, spin-polarised): 2.0 min on 4 vCPUs (Intel Xeon)."]}}